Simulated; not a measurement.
{"formula": "Al2Se3", "space_group": "Cc", "property": "relaxed structure and formation energy", "method": {"name": "r²SCAN+rVV10", "program": "dft"}, "notes": ["A learned potential took the relaxation's first steps, and DFT finished it. No distortion of lower symmetry was looked for, except any that an order of spins or orbitals brings, so the crystal may be unstable against one.", "The hull is built from a list of measured and predicted phases of these elements, in the same method. Most of those were relaxed by a learned potential and then loosely by DFT, which in a few left the potential's cell as it was.", "A label such as Al1 counts that element's sites, in the structure's order.", "A crystal with this formula and space group has been made, but this one began from another, predicted structure, and needn't have the same arrangement of atoms.", "The formation energy is relative to fcc Al and trigonal Se.", "The gap in r²SCAN+rVV10 is typically 20 to 30% too narrow, by our tests."], "values": {"formation_energy_eV_per_atom": -0.991, "energy_above_hull_meV_per_atom": 5, "cohesive_energy_eV_per_atom": 4.11, "band_gap_eV": 2.49, "gap_is_direct": true, "least_direct_gap_eV": 2.49, "density_g_per_cm3": 3.91, "volume_Å3_per_atom": 24.7, "magnetic_order": "none", "dimensions_of_bonding": 3, "is_polar": true, "nearest_neighbours_Å": {"Al–Se": 2.31}, "neighbours": {"Al1": "4 Se (1 at 2.31, 2 at 2.43 and 1 at 2.44 Å) [AlSe₄ tetrahedron, angles 103 to 117°]", "Al2": "4 Se (1 at 2.32, 2 at 2.43 and 1 at 2.44 Å) [AlSe₄ tetrahedron, angles 106 to 112°]", "Se1": "2 Al at 2.31 and 2.32 Å (105° apart)", "Se2": "3 Al (2 at 2.43 and 1 at 2.44 Å)", "Se3": "3 Al (2 at 2.43 and 1 at 2.44 Å)"}, "shortest_distances_of_other_pairs_Å": {"Al–Al": 3.67}, "lowest_mixture_of_other_formulas": [{"formula": "Al7Se10", "space_group": "R32", "share_of_atoms": 0.971, "formation_energy_eV_per_atom": -0.971, "structure_is_by_analogy": true}, {"formula": "Se", "share_of_atoms": 0.029}], "energy_above_that_mixture_meV_per_atom": -48}, "measured": ["Measured: band gap 3.1 eV.", "Measured: band gap 3.1 eV (α, monoclinic).", "Measured on Al2Se3 (phase not stated): cohesive energy 3.93 eV per atom (heats of formation).", "Measured: density 3.91 g/cm³ (monoclinic).", "Measured: formation enthalpy -566.8 kJ/mol (powder, 298 K, tabulated standard enthalpy of formation).", "Measured: formation enthalpy -566.9 kJ/mol, or -1.175 eV/atom (monoclinic, 298.15 K).", "Measured: volume 24.63 Å³/atom (diffraction)."], "structure": {"cell": {"a": 6.68, "b": 11.725, "c": 6.656, "beta": 108.64}, "sites": [["Al", "4a", 0, 0.0847, 0], ["Al", "4a", 0.0314, 0.2525, 0.5026], ["Se", "4a", 0.1352, 0.4152, 0.3644], ["Se", "4a", 0.1457, 0.2542, 0.8877], ["Se", "4a", 0.1586, 0.0792, 0.3837]], "relaxed_in": "r²SCAN+rVV10", "before_relaxation": {"source": "a calculated one from the Alexandria database", "space_group": "Cc", "cell": {"a": 6.78, "b": 11.953, "c": 6.728, "beta": 108.41}, "sites": [["Al", "4a", 0, 0.0853, 0], ["Al", "4a", 0.0334, 0.2511, 0.5027], ["Se", "4a", 0.1374, 0.4123, 0.3644], ["Se", "4a", 0.1482, 0.253, 0.8879], ["Se", "4a", 0.1567, 0.0781, 0.3832]]}}, "notes_on_the_results": {"notes": ["Through its 4 Se, each Al shares corners with 7 Al (Al–Se–Al 104 to 111°).", "The crystal lies 5 meV per atom above another structure of this formula, one built by analogy with a form of GaCrSe₃, in space group Pnma. That structure has a formation energy of −0.996 eV per atom and 23.8 Å³ per atom, and is listed with 20 atoms in its primitive cell. On its own mesh of k-points, that structure's gap is 2.8 eV in r²SCAN+rVV10.", "No moments survive from a start with parallel spins.", "The band gap is direct, at the zone-boundary point k = (0, 1, 0). Here k is in the reciprocal axes of the conventional cell."], "on_the_method": {"known_error": "On compounds with a large volume per atom in our tests, it missed measured formation enthalpies by 0.06 eV per atom and volumes by 1.7% on average. Its competing phases and elements may have used any of our builds. Put on one zero, their energies agreed within 0.13 meV per atom in nine of ten, but about one magnetic run in fifty ended in another state."}}, "run_times": {"relaxation_and_ground_state": ["The learned potential PET-MAD, first guess at the structure, which DFT may not use (10 atoms): 10 s on 4 vCPUs (Intel Xeon).", "r²SCAN+rVV10 single point (10 atoms, 36 k-points, spin-polarised): 15 s on 4 vCPUs (AMD EPYC).", "r²SCAN+rVV10 single point (10 atoms, 180 k-points): 8 s on 16 vCPUs (AMD EPYC).", "r²SCAN+rVV10 relaxation (10 atoms, 36 k-points, 5 steps): 7 s on 16 vCPUs (AMD EPYC).", "r²SCAN+rVV10 single point with band energies (10 atoms, 36 k-points, bands at 97 k-points): 13 s on 16 vCPUs (AMD EPYC).", "r²SCAN+rVV10 single point with band energies (10 atoms, 36 k-points, bands at 11 k-points): 14 s on 4 vCPUs (AMD EPYC).", "Together these used 10 vCPU-minutes."]}}